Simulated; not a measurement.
{"step": "AlBrCl2* → AlCl2* + Br*", "face": "Al₃Ti(110)", "about": "Part of a network of reactions for the thermal atomic layer deposition of Al3Ti on itself. The slab was cut from the crystal at rev-vdW-DF2's lattice (a = 3.833, c = 8.610 Å), and is 8.1 Å thick, with its lowest 57% of atoms held and Al outermost. In rev-vdW-DF2 it had the lowest surface energy of 23 endings of 9 low-index faces that aren't polar, each in its smallest cell, at chemical potentials midway between those of the film's equilibria with its two neighbouring solids. In rev-vdW-DF2's tests of this slab with Cl, CO and an adatom, a finer k-mesh than the energies' moved an energy of adsorption by up to 0.03 eV (1.9%), a wider cell (where the site was the same) by 0.007 eV (0.5%), and more held layers by 0.07 eV (4.5%), where the percentages are of those energies' mean size.", "method": "Plane-wave PAW DFT in our DFT code. rev-vdW-DF2 made the structures and vibrations, from starts that learned potentials proposed, and r²SCAN+rVV10, optB88-vdW and RPBE are single points on those structures. optB88-vdW is close kin to rev-vdW-DF2, so their agreement shows little, and RPBE has no dispersion, so it binds large fragments too weakly. A star marks what is adsorbed. Each fragment is alone in its cell on a clean face, where a film that grows is crowded and rough. Energies are electronic, with no zero-point energy unless they say so. The slab is Al66Ti18, with its lowest 48 atoms held, in a cell of 1.40 nm² by 25 Å, with a dipole correction. Its k-mesh is 2×2 shifted for structures and 3×3 shifted for energies, which are extrapolated from a Gaussian smearing of 0.2 eV. Each energy had a search for lower electronic states. rev-vdW-DF2's also tested for a magnet, and the other methods have spin only where it found one. Wavenumbers are with the slab held still, so by the reduced mass the stretch of a bond to one of its atoms is too low, by up to about half where that atom is much the lighter. Reactants and products are each at their lowest found, and apart, from runs that aren't among those timed here. Free molecules and solids were relaxed in rev-vdW-DF2 too, in cells and meshes of their own, and each method has one cutoff for them and the slab. Atoms count as bonded within 1.22 times the sum of their covalent radii plus 0.1 Å, and hollows of different stacking aren't told apart.", "search": "The learned potential PET-MAD began 18 scans and 40 guesses with the bonds half made, and refined the lowest, which it also tried at 24 other places. Another learned potential climbed from 32 copies of the lowest tops. DFT tried 3 of the lowest paths, and a lower one may exist. Moves between sites and conformers are taken to be faster than the step. One calculator jumped between all these structures, which is the likely cause of any warning on its trajectory's energy.", "known_errors": ["Against 15 barriers of small molecules on Ru, Rh, Ir and NiAl, derived from measurements (three are those of functionals that match molecular beams, one of them RPBE), the mean absolute error was 0.41 eV (46% of the mean size) in rev-vdW-DF2, 0.50 (55%) in r²SCAN+rVV10, 0.35 (39%) in optB88-vdW and 0.16 (18%) in RPBE. On average rev-vdW-DF2 put the 7 from the gas 0.56 eV (77%) too low, the 5 splittings on the surface 0.29 eV (31%) too low and the 3 recombinations 0.28 eV (22%) too high. In rev-vdW-DF2, 29 differences between them of over 0.2 eV (0.87 on average) were 58% off, and 86% had the right sign. So rev-vdW-DF2 missed our pass mark (0.2 eV and 25%, with differences under 50% off and 85% right in sign). RPBE met it. Trends between faces are barely tested. No measured case had a halogen, a precursor or a large ligand, or was on Mo or a silicide.", "In all 26 whole reactions that were checked against tabulated enthalpies (of metal halides, carbonyls and RuO₄), all four methods put the way from the gaseous precursor to the film too far uphill, by a mean 1.6 to 1.9 eV a molecule (47% to 57% of the mean size). Their spread doesn't show this error, and how it's shared among the steps is unknown.", "A random 162 steps were searched again on PET-MAD alone, about three times as hard and from another seed. In rev-vdW-DF2 its top was over 0.1 eV lower (about 14% of a typical barrier) in 24, and that much higher in 11. Only 10 of the lower ones were converged saddles that lead to the products, and those were at most 0.5 eV lower.", "As a test of the program alone, VASP made r²SCAN+rVV10 single points on the same structures for 1099 steps of smaller fragments without spin. Its barriers differed from our DFT code's by a mean 0.004 eV (0.6% of their mean size), and by at most 0.03."], "outcome": "The top is a saddle that was converged on DFT's forces, with a negative curvature along its mode. DFT relaxations from its two sides gave the structures before and after it. Those could stop at 0.05 eV/Å, so either may be a shelf and no true minimum.", "top_above_the_reactants_eV": {"rev-vdW-DF2": 0.15, "r²SCAN+rVV10": 0.19, "optB88-vdW": 0.17, "RPBE": 0.16, "range": "0.04 eV, 24% of their mean size (0.04 eV without RPBE)"}, "top_above_the_free_molecule_eV": {"rev-vdW-DF2": -1.96, "r²SCAN+rVV10": -2.01, "optB88-vdW": -1.93, "RPBE": -1.08, "range": "0.93 eV, 53% of their mean size (0.08 eV without RPBE)", "signs": "agree"}, "reaction_energy_eV": {"rev-vdW-DF2": 0.14, "r²SCAN+rVV10": 0.16, "optB88-vdW": 0.15, "RPBE": 0.05, "range": "0.11 eV, 88% of their mean size (0.02 eV without RPBE)", "signs": "agree"}, "rates": {"about": "By transition-state theory, at kT/h over the highest in free energy of the top and the two sides, with no tunnelling, diffusion or count of equivalent paths. Where two fragments meet, a constant is per site, and is to be multiplied by both coverages. The adsorbate's atoms vibrate harmonically on a rigid slab, with imaginary modes and those under 50 cm⁻¹ raised to that, which understates the entropy of what is loosely bound.", "°C": [200, 300, 400], "forward": {"rev-vdW-DF2_zero_point_change_to_the_top_eV": -0.01, "rev-vdW-DF2_prefactor_over_the_top_at_300_°C_per_s": "3.9e+12", "log10_rate_constant_per_s": {"rev-vdW-DF2": [11.0, 11.3, 11.5], "r²SCAN+rVV10": [10.7, 11.0, 11.3], "optB88-vdW": [10.9, 11.2, 11.4], "RPBE": [11.0, 11.3, 11.5], "range": [0.3, 0.3, 0.2], "range_without_RPBE": [0.3, 0.3, 0.2]}}, "backward": {"rev-vdW-DF2_zero_point_change_to_the_top_eV": 0.0, "rev-vdW-DF2_prefactor_over_the_top_at_300_°C_per_s": "9.1e+11", "log10_rate_constant_per_s": {"rev-vdW-DF2": [11.8, 11.8, 11.8], "r²SCAN+rVV10": [11.7, 11.7, 11.8], "optB88-vdW": [11.8, 11.8, 11.8], "RPBE": [10.9, 11.0, 11.2], "range": [0.9, 0.8, 0.6], "range_without_RPBE": [0.1, 0.1, 0.0]}}, "from_the_gas": {"about": "Of an ideal gas that is trapped at every collision, and then either leaves or takes this step, on 15 sites a nm².", "collisions_per_site_and_s_at_10_Pa": [6100.0, 5500.0, 5100.0], "log10_chance_per_collision": {"rev-vdW-DF2": [0.0, 0.0, 0.0], "r²SCAN+rVV10": [0.0, 0.0, 0.0], "optB88-vdW": [0.0, 0.0, 0.0], "RPBE": [0.0, 0.0, 0.0], "range": [0.0, 0.0, 0.0], "range_without_RPBE": [0.0, 0.0, 0.0]}}}, "in_rev-vdW-DF2": {"apart": {"AlBrCl2*": "Al to 4 Al and 1 Ti; Cl to 1 Al (×2)", "AlCl2*": "Al to 4 Al and 1 Ti; Cl to 1 Al", "Br*": "Br to 2 Al"}, "along_the_path": {"before": {"eV_against_the_top_on_the_structures_mesh": -0.14, "parting_Al1–Br2_Å": 2.54, "bonded": "Al to 4 Al and 1 Ti; Br to 1 Al; Cl to 1 Al"}, "top": {"eV_against_the_top_on_the_structures_mesh": 0.0, "parting_Al1–Br2_Å": 3.08, "bonded": "Al to 4 Al and 1 Ti; Br to 2 Al; Cl to 1 Al"}, "after": {"eV_against_the_top_on_the_structures_mesh": -0.05, "parting_Al1–Br2_Å": 3.65, "bonded": "Al to 4 Al and 1 Ti; Br to 2 Al; Cl to 1 Al"}}, "at_the_top": {"bonds_to_the_slab_Å": {"Al1–Ti(s)": [2.62], "Al1–Al(s)": [2.86, 2.87, 2.93, 2.94], "Br2–Al(s)": [2.48, 3.0], "Cl4–Al(s)": [2.48]}, "own_bonds_Å": {"Al1–Cl3": 2.19, "Al1–Cl4": 2.29}, "bader_charge_e": -1.37, "bader_charges_e": {"Al1": 1.05, "Br2": -0.75, "Cl3": -0.82, "Cl4": -0.86}, "work_function_eV": {"clean": 4.3, "with_it": 4.77}, "d_band_centre_of_the_bonded_atoms_when_clean_eV": 1.23, "largest_move_of_a_slab_atom_Å": 0.1, "wavenumbers_cm-1": "48i 32 37 71 84 110 132 143 172 185 360 438", "structure_Å": "Al1 0.00 0.00 1.34; Br2 -2.18 -1.93 2.34; Cl3 1.38 -0.98 2.73; Cl4 -1.09 1.65 2.49; Ti(s) 0.05 0.00 -1.28; Al(s) -1.31 -2.18 0.03; Al(s) 1.44 2.15 -0.07; Al(s) 1.46 -2.16 0.02; Al(s) -1.36 2.19 0.08; Al(s) -4.04 -2.14 -0.01"}}, "notes": ["No barrier was sought between the gas and its adsorbed state."], "run_times": ["a search for a fragment's poses with the learned potential PET-MAD (88 atoms): 432 s on 16 vCPUs (Intel Xeon).", "a search for a step's saddles with the learned potential PET-MAD (88 atoms): 744 s on 16 vCPUs (AMD EPYC).", "rev-vdW-DF2 search for a saddle and its ends in our DFT code, with the learned potential PET-MAD choosing the steps, 2 runs (88 atoms): 325 to 686 s each on 16 vCPUs (AMD EPYC, Intel Xeon).", "rev-vdW-DF2 relaxation of a slab in our DFT code (84 atoms): 22 s on 16 vCPUs (AMD EPYC).", "rev-vdW-DF2 single point on a slab in our DFT code, with a search for lower electronic states, 3 runs (84 to 88 atoms): 16 to 305 s each on 16 vCPUs (AMD EPYC).", "r²SCAN+rVV10 single point on a slab in our DFT code, with a search for lower electronic states, 2 runs (84 to 88 atoms): 87 to 88 s each on 16 vCPUs (AMD EPYC).", "optB88-vdW single point on a slab in our DFT code, with a search for lower electronic states, 2 runs (84 to 88 atoms): 23 to 104 s each on 16 vCPUs (AMD EPYC, Intel Xeon).", "RPBE single point on a slab in our DFT code, with a search for lower electronic states, 2 runs (84 to 88 atoms): 21 to 23 s each on 16 vCPUs (AMD EPYC).", "searches for saddles and their ends with a learned potential, and not DFT (88 atoms): 28 s on one shared H100.", "rev-vdW-DF2 force constants of an adsorbate by finite differences in our DFT code (88 atoms): 455 s on 16 vCPUs (AMD EPYC)."]}